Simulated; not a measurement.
{"material": "P-62m Pd₂Ge(11-21) on P-3m1 Ta₂C(01-11)", "family": "joints between two conductors", "design": {"substrate": "Ta2C", "film": "Pd2Ge", "fit": 1}, "method": "One abrupt interface between two stoichiometric slabs in vacuum, at 0 K, with the film strained to the substrate. Indices are on the axes of each space group's standard setting. Each crystal was relaxed beforehand in r²SCAN+rVV10 in VASP. The learned potential PET-MAD ranked its faces and endings, and with D3 chose the arrangement, and but for magnetic metals and some other magnets set the film's thinning and inner displacements and each slab's far face, which DFT holds as they are. r²SCAN+rVV10 in our DFT code (PAW, 480 eV, dipole correction) relaxed up to 6 Å on each side of the interface, and the same atoms of each slab alone, for up to three pairs of endings. The values are those of the pair with the highest work of separation less the cost of its two cuts, which is the potential's less what the bare slabs gain in DFT.", "check_against_measurements": {"summary": "The works were compared with published values for 30 pairs. The 6 pairs of solid elements, whose values rest on estimated surface energies, were 0.27 J/m² off (root mean square), but the 24 of a metal on a carbide, nitride or boride, mostly measured as liquid drops and then raised by 28% (the median by which the solid metals' calculated surface energies exceed their liquids' measured surface tensions), were 1.3 J/m² too high on average, and their differences hardly beat predicting none (1.15 against 1.26 J/m²). The work functions of 41 faces, nearly all of elements, were 0.31 eV off, and 0.11 eV too low on average. Works between other compounds, and the distance, are unchecked. About a fifth of the library was added after this comparison: most of its magnets, ordered alloys and semimetals, every crystal of over 24 atoms, and those with Pr, Nd or a noble gas.", "properties": {"work of separation": {"bar": "missed, with an error in a change of 1.18 J/m², against a bar of 0.45 and 1.44 for predicting no change", "least_change_taken_as_resolved": "1.45 J/m²"}, "contact potential": {"bar": "missed, with an error in a change of 0.41 eV, against a bar of 0.30 and 0.82 for predicting no change", "least_change_taken_as_resolved": "0.45 eV"}}}, "warnings": ["Nothing tests how far the two crystals would react in time, or whether this interface could be grown. Other faces, endings or oxygen contents can give very different values."], "substrate": {"formula": "Ta2C", "space_group": "P-3m1", "lattice_lengths_A": [3.103, 3.103, 4.935], "face": "(01-11)", "cells_in_the_ending": 1, "outer_planes_before_relaxing": "TaC, Ta at 0.4 Å, TaC at 2.5 Å, Ta at 2.7 Å", "on_the_relaxed_bare_face": "each element's outermost atom lies at a depth of 0.0 Å for C and 0.1 Å for Ta", "bare_work_function_eV": 4.58}, "film": {"formula": "Pd2Ge", "space_group": "P-62m", "lattice_lengths_A": [6.668, 6.668, 3.485], "face": "(11-21)", "cells_in_the_ending": 1, "outer_planes_before_relaxing": "Pd₂Ge₂, Pd₃ at 0.7 Å, PdGe at 1.2 Å, Pd₂Ge₂ at 2.5 Å", "on_the_relaxed_bare_face": "each element's outermost atom lies at a depth of 0.0 Å for Ge and 0.1 Å for Pd", "note": "The lattice lengths are the unstrained crystal's, and the bare levels the strained film's.", "bare_work_function_eV": 4.92}, "fit": "1 cell of Pd₂Ge(11-21) on 3 of Ta₂C(01-11), with [2-1-1-3] along [10-1-1], in 52.3 Å² and 90 atoms; the film is strained by −2.7% and −3.5% in the plane and +3.9% along its normal", "values": {"work_of_separation_J_per_m2": 3.33, "shortest_distance_across_A": 2.16, "contact_potential_eV": 0.35}, "standard_errors": {}, "definitions": {"work_of_separation_J_per_m2": "The energy to part the interface into two relaxed slabs, with the film still strained.", "shortest_distance_across_A": "The shortest distance between an atom of the substrate and one of the film.", "contact_potential_eV": "The film's work function less the substrate's, on the bare faces that join."}, "search": ["the learned potential PET-MAD, with D3's dispersion, relaxed 32 placings, and has a work of separation of 3.49 J/m² for this one", "Ta₂C ends, before relaxing and in one cell of its face, in TaC, Ta at 0.4 Å, TaC at 2.5 Å, Ta at 2.7 Å", "Pd₂Ge ends, before relaxing and in one cell of its face, in Pd₂Ge₂, Pd₃ at 0.7 Å, PdGe at 1.2 Å, Pd₂Ge₂ at 2.5 Å"], "other_endings": [], "bonding": "shortest distance across 2.16 Å (Ge–C, the film's atom first); contacts within 1.17 times their covalent radii and 0.7 Å of both atoms' shortest: Ge–C 1.9 per nm² at 2.16 Å, Pd–C 3.8 per nm² at 2.28–2.43 Å, Ge–Ta 9.6 per nm² at 2.66–3.03 Å, Pd–Ta 21.0 per nm² at 2.68–3.07 Å", "structure": {"cell_A": [[4.654, 5.619, 0.0], [-4.654, 5.619, 0.0], [0.0, 0.0, 35.84]], "symbols": "Ta C Ta Ta C Ta Ta C Ta Ta C Ta Ta C Ta Ta C Ta Ta C Ta Ta C Ta Ta C Ta Ta C Ta Ta C Ta Ta C Ta Ta C Ta Ta C Ta Ta C Ta Ge Pd Pd Pd Pd Pd Pd Ge Ge Ge Pd Pd Pd Pd Pd Pd Ge Ge Ge Pd Pd Pd Pd Pd Pd Ge Ge Ge Pd Pd Pd Pd Pd Pd Ge Ge Ge Pd Pd Pd Pd Pd Pd Ge Ge", "substrate_atoms": 45, "positions_from_the_learned_potential_A": [[1.55, 6.68, 6.61], [-3.1, 5.23, 6.57], [-0.0, 9.36, 6.87], [-3.1, 5.38, 8.87], [-0.0, 9.48, 8.99], [1.55, 7.95, 9.17], [-0.0, 9.72, 11.17], [1.55, 8.19, 11.36], [-0.0, 6.66, 11.55], [1.55, 8.42, 13.56], [-0.0, 6.88, 13.73], [-0.0, 10.98, 13.86], [-0.02, 7.02, 15.87], [-1.55, 5.53, 16.06], [-3.13, 4.11, 16.25], [-1.55, 6.68, 6.61], [3.1, 5.23, 6.57], [1.55, 3.74, 6.87], [3.1, 5.38, 8.87], [1.55, 3.86, 8.99], [-1.55, 7.95, 9.17], [1.55, 4.1, 11.17], [-1.55, 8.19, 11.36], [-3.1, 6.66, 11.55], [-1.55, 8.42, 13.55], [-3.1, 6.88, 13.72], [1.55, 5.35, 13.89], [-3.1, 7.06, 15.84], [0.0, 11.2, 16.08], [3.13, 4.12, 16.23], [0.0, 1.06, 6.61], [0.0, 5.23, 6.57], [-1.55, 3.74, 6.87], [0.0, 5.38, 8.87], [-1.55, 3.86, 8.99], [-0.0, 2.33, 9.17], [-1.55, 4.1, 11.17], [-0.0, 2.57, 11.36], [3.1, 6.66, 11.55], [0.0, 2.81, 13.55], [3.1, 6.89, 13.73], [-1.55, 5.34, 13.87], [3.12, 7.08, 15.87], [1.55, 5.55, 16.1], [-0.0, 4.08, 16.37], [0.13, 10.17, 29.27], [2.43, 4.55, 29.15], [-0.27, 4.55, 28.64], [-2.67, 5.99, 28.68], [1.98, 8.73, 28.69], [-0.78, 8.02, 28.07], [-0.78, 1.08, 28.07], [1.27, 6.47, 28.23], [1.27, 2.63, 28.23], [-1.9, 4.55, 26.8], [0.36, 10.17, 26.69], [2.3, 4.55, 26.29], [-0.06, 6.04, 26.17], [-0.06, 3.06, 26.17], [1.92, 7.91, 25.85], [-2.74, 6.81, 25.84], [4.0, 6.41, 25.49], [-0.66, 8.31, 25.49], [0.53, 4.55, 24.3], [-1.9, 4.54, 24.27], [0.06, 10.17, 23.78], [2.35, 6.04, 23.72], [2.34, 3.06, 23.71], [-0.34, 2.33, 23.31], [-0.34, 6.77, 23.31], [-2.89, 6.4, 23.02], [1.73, 8.31, 23.04], [2.99, 4.56, 21.82], [0.56, 4.56, 21.83], [-2.11, 4.5, 21.22], [0.19, 0.38, 21.18], [0.15, 8.7, 21.16], [-2.54, 7.97, 20.79], [2.12, 6.8, 20.87], [-0.54, 6.42, 20.53], [-0.5, 2.62, 20.61], [-3.65, 4.58, 19.25], [3.07, 4.65, 19.28], [0.3, 4.44, 19.07], [-1.81, 5.98, 18.29], [-1.9, 2.94, 18.42], [-0.06, 8.18, 18.3], [0.07, 1.07, 18.3], [1.66, 6.35, 18.21], [1.94, 2.72, 18.19]], "relaxed_positions_A": [[1.55, 6.68, 6.61], [-3.1, 5.23, 6.57], [-0.0, 9.36, 6.87], [-3.1, 5.38, 8.87], [-0.0, 9.48, 8.99], [1.55, 7.95, 9.17], [0.0, 9.72, 11.17], [1.55, 8.19, 11.36], [0.0, 6.66, 11.55], [1.54, 8.43, 13.56], [-0.01, 6.88, 13.72], [-0.0, 10.97, 13.84], [-0.04, 7.05, 15.86], [-1.57, 5.54, 16.05], [-3.17, 4.1, 16.26], [-1.55, 6.68, 6.61], [3.1, 5.23, 6.57], [1.55, 3.74, 6.87], [3.1, 5.38, 8.87], [1.55, 3.86, 8.99], [-1.55, 7.95, 9.17], [1.55, 4.1, 11.17], [-1.55, 8.19, 11.36], [-3.1, 6.66, 11.55], [-1.55, 8.44, 13.55], [-3.1, 6.88, 13.7], [1.54, 5.35, 13.89], [-3.1, 7.07, 15.84], [-0.01, 11.21, 16.04], [3.12, 4.11, 16.21], [0.0, 1.06, 6.61], [0.0, 5.23, 6.57], [-1.55, 3.74, 6.87], [0.0, 5.38, 8.87], [-1.55, 3.86, 8.99], [-0.0, 2.33, 9.17], [-1.55, 4.1, 11.17], [0.0, 2.57, 11.36], [3.1, 6.66, 11.55], [0.0, 2.82, 13.55], [3.09, 6.9, 13.71], [-1.55, 5.32, 13.86], [3.13, 7.11, 15.85], [1.53, 5.58, 16.08], [-0.05, 4.06, 16.38], [0.22, 10.14, 29.25], [2.52, 4.52, 29.12], [-0.18, 4.52, 28.61], [-2.58, 5.96, 28.65], [2.07, 8.7, 28.66], [-0.69, 7.99, 28.04], [-0.69, 1.06, 28.04], [1.36, 6.44, 28.2], [1.36, 2.6, 28.21], [-1.81, 4.52, 26.77], [0.45, 10.14, 26.66], [2.39, 4.52, 26.26], [0.03, 6.02, 26.14], [0.03, 3.03, 26.14], [2.01, 7.88, 25.82], [-2.65, 6.78, 25.82], [4.08, 6.39, 25.46], [-0.57, 8.28, 25.46], [0.62, 4.53, 24.27], [-1.81, 4.52, 24.25], [0.15, 10.14, 23.75], [2.44, 6.02, 23.69], [2.43, 3.03, 23.69], [-0.25, 2.3, 23.28], [-0.25, 6.74, 23.28], [-2.81, 6.37, 23.0], [1.82, 8.29, 23.02], [3.04, 4.52, 21.78], [0.63, 4.53, 21.81], [-2.03, 4.54, 21.13], [0.24, 0.37, 21.17], [0.24, 8.68, 21.18], [-2.47, 7.93, 20.71], [2.16, 6.76, 20.83], [-0.45, 6.43, 20.5], [-0.48, 2.59, 20.61], [-3.68, 4.56, 19.22], [3.06, 4.64, 19.23], [0.3, 4.4, 19.07], [-1.83, 5.94, 18.28], [-1.92, 2.9, 18.41], [-0.08, 8.13, 18.31], [0.05, 1.05, 18.22], [1.66, 6.29, 18.12], [1.93, 2.7, 18.16]], "largest_force_eV_per_A": 0.047}, "run_times": ["structure search with the learned potential PET-MAD and D3 (90 atoms): 146 s on 16 vCPUs (Intel Xeon).", "r²SCAN+rVV10 relaxation of a slab in our DFT code, 3 runs (45 to 90 atoms): 53 to 159 s each on 16 vCPUs (Intel Xeon).", "r²SCAN+rVV10 single point of a slab in our DFT code, 3 runs (45 to 90 atoms): 78 to 601 s each on 16 vCPUs (Intel Xeon)."]}